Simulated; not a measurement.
{"formula": "TiPdGe", "space_group": "P-62m", "property": "pair of antisites", "of": {"defect": "Pd and Ti on each other's sites", "charge": 0}, "method": {"name": "r²SCAN supercell, relaxed in a fixed cell", "program": "dft", "known_error": "It wasn't checked against measurement; in our tests larger cells changed it by up to 0.52 eV, and may change it by more where the two atoms aren't neighbours or leave their sites."}, "notes": ["Two nearby atoms of unlike elements, from among Ge, Pd and Ti, were exchanged in a supercell of 54 atoms that repeats every 9.9 Å, and all atoms were relaxed in the fixed cell.", "An element's sites are numbered in the order in which the structure lists them.", "The remaining notes are on the crystal's structure and ground state.", "A real form can lie above another if it is made at high pressure or temperature. DFT can also misrank two forms, as r²SCAN puts rutile above anatase, and hcp Co above bcc."], "caution": "Some of these results are doubtful; see the notes after them.", "values": {"energy_to_exchange_two_nearby_atoms_eV": 1.43}, "structure": {"cell": {"a": 6.595, "c": 3.714}, "sites": [["Ti", "3f", 0.4118, 0, 0], ["Pd", "3g", 0.7404, 0, 0.5], ["Ge", "1a", 0, 0, 0], ["Ge", "2d", "1/3", "2/3", 0.5]], "relaxed_in": "r²SCAN", "starting_structure": "a measured one from the Crystallography Open Database"}, "ground_state": {"method": "r²SCAN", "program": "dft", "energy_above_hull_meV_per_atom": 30, "magnetic_order": "none"}, "notes_on_the_results": {"notes": ["Those differ slightly, which adds to the error of any difference between the runs, and can by itself fail a check.", "The cheapest pair is Pd–Ti (2.85 Å), whose exchange takes 1.43 eV.", "The mean distance to the atoms that were nearest to each site goes from 2.50 to 2.56 Å with Ti on Pd's site (4 Ge) and from 2.85 to 2.86 Å with Pd on Ti's site (1 Ti, 5 Pd and 5 Ge, which end at 2.65 to 3.07 Å).", "The exchanged atoms' moments: Ti +0.5 μB, against +0.0 on its own site. Each is counted in a sphere whose size follows the atom's shortest bond, so part of a change can come from that. It has a moment of 1.93 μB.", "A learned potential (PET-OMat) gave DFT its first guesses, and found no other low minimum by pushing the atoms around this pair, leaving aside any in which it goes back. Also relaxed: Pd–Ti (3.02 Å), 0.11 eV higher. Further pairs were relaxed only with that potential, which puts Ge1–Pd (2.53 Å), Ge2–Pd (2.48 Å), Ge1–Ti (2.72 Å) and Ge2–Ti (2.72 Å) higher, though it can misrank them.", "The remaining notes are on the crystal's structure and ground state.", "The crystal lies 30 meV per atom above another structure of this formula, one from the Materials Project in space group Pnma."]}, "run_times": {"this_property": ["The learned potential PET-OMat, relaxations of a supercell with an antisite pair (54 atoms, 6 defect positions): 37 s on 16 vCPUs (AMD EPYC).", "r²SCAN relaxation in a fixed cell, 5 runs (54 atoms, 3×3×3 k-mesh, 5 steps): from 62 s to 5.2 min (spin-polarised) on 16 vCPUs (AMD EPYC), summing to 13 min.", "r²SCAN single point, 6 runs: from 44 s (9 atoms, 1,050 k-points) to 14 min (54 atoms, 175 k-points, spin-polarised) on 16 vCPUs (AMD EPYC), summing to 36 min.", "r²SCAN single point (9 atoms, 162 k-points): 12 s on 4 vCPUs (AMD EPYC).", "r²SCAN single point (54 atoms, 3×3×3 k-mesh, spin-polarised): 4.0 min on 32 vCPUs (Intel Xeon).", "r²SCAN single point, with its SCF unconverged (54 atoms, 3×3×3 k-mesh, spin-polarised): 45 min on 16 vCPUs (AMD EPYC).", "r²SCAN single point, 2 runs (54 atoms, 3×3×3 k-mesh, spin-polarised): 28 to 33 min each on 32 vCPUs (Intel Xeon).", "Together these used 60 vCPU-hours.", "Its runs, timed or not, include those on the perfect crystal."]}}